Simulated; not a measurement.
{"formula": "ErCo(CN)6", "space_group": "P6_3/mmc", "property": "lattice thermal conductivity", "of": {"temperature_K": 300}, "method": {"name": "the phonons' Boltzmann equation with three-phonon, four-phonon and isotope scattering, and wave-like tunnelling between branches, on forces from r²SCAN", "program": "Our DFT code, phono3py 4.13 and FourPhonon 1.3, with our own scripts for the force constants", "known_error": "In our tests near 300 K, some in PBEsol, crystals that were too anharmonic for this method or had imaginary modes came out at 0.3 to 4 times the measured value."}, "notes": ["Wavevectors q are in the reciprocal axes of the conventional cell.", "Our tests of these vibrations against measurement had no crystal with a partly filled 4f shell in the core.", "The remaining notes are on the crystal's structure and ground state.", "Er is calculated as trivalent, with its 4f electrons held in the core, so their moment and levels are left out. Its PAW file is pslibrary's, regenerated with an added f projector that was set by agreement with VASP.", "The gap in r²SCAN is usually too narrow, but the 4f levels that are left out, above all Pr's and Tb's, can really lie inside a wide gap, and make the real one narrower still.", "r²SCAN puts the magnetic metals Cr, Fe and Co too low in energy beside many of their compounds, so this crystal's energy above the hull may be too high."], "caution": "Some of these results are doubtful; see the notes after them.", "values": {"conductivity_W_per_m_K": null}, "structure": {"cell": {"a": 7.368, "c": 12.926}, "sites": [["Er", "2c", "1/3", "2/3", 0.25], ["Co", "2a", 0, 0, 0], ["C", "12k", 0.119, 0.238, 0.0838], ["N", "12k", 0.1921, 0.3842, 0.1369]], "relaxed_in": "r²SCAN", "starting_structure": "a measured one from the Crystallography Open Database"}, "ground_state": {"method": "r²SCAN", "program": "our DFT code", "energy_above_hull_meV_per_atom": 234, "magnetic_order_without_4f_moments": "none"}, "notes_on_the_results": {"notes": ["The conductivity isn't settled, since the calculation gives its phonons a mean width of 12.4% of their frequencies, which is too wide for the method, whose limit is 8%. That width may be the method's error, since the crystal has stiff bonds, with phonons up to 2263 cm⁻¹, and where such bonds swing, as in a molecular ion, this method can overstate four-phonon scattering. Without four-phonon scattering, whose calculated rates are unsure once they are so high, the mean width would be 2.7%. The fitted force constants give no imaginary phonon.", "The solution itself came to 1.29 W/(m K), as a mean over directions. That and the figures below may be far off, and count as no values. In our tests, crystals that were too anharmonic mostly came out at 0.4 to 0.9 times their measured conductivities, but CuI at 4 times. The force constants were fitted to the forces in 46 randomly displaced supercells, with Born charges found by perturbation theory in our DFT code with r²SCAN.", "By direction, the solution came to 0.98 W/(m K) in the plane of a and b, and 1.90 along c.", "The heat capacity is 1.31 MJ/(m³ K). In displacements as large as classical thermal motion's, the cubic forces are 14% of the harmonic ones. The strongest bonds set that figure, which says little of a loosely held atom. Over all the modes, most of which carry little heat, the phonons' widths are on average 12.4% of their frequencies, and would be 2.7% without four-phonon scattering. Four-phonon collisions make 55% of the scattering of those that carry the heat.", "Half of the heat is carried by phonons below 50 cm⁻¹, and nine tenths below 107, in a spectrum that reaches 2263 and whose widest gap runs from 601 to 2210. Half is carried by free paths of over 8.4 nm, in modes that hold 1.3% of the heat capacity. Half is carried by phonons that are faster than 3.5 km/s, and half by those that live longer than 2.2 ps. These medians follow whichever modes still carry the heat, so more scattering can raise them.", "By frequency, in steps of 20 cm⁻¹ from zero, the shares of the heat are 12, 28, 20, 22, 7, 3, 2, 2 and 2%, with 3% above 180. By branch, counted from the lowest at each wavevector, the first 6 carry 30, 21, 10, 7, 7 and 4%, and the other 78 together 20%.", "These are the 8 modes with the largest shares of the heat on this mesh of 245 wavevectors, each with its number of equivalent wavevectors, its frequency, speed and lifetime, and their joint share: branch 1 at q = (1/7, 0, 1/5), ×12, 20 cm⁻¹, 3.5 km/s, 14 ps, 10.5%; branch 2 at q = (1/7, 0, 1/5), ×12, 28 cm⁻¹, 4.0 km/s, 6.2 ps, 5.9%; branch 1 at q = (1/7, 0, 2/5), ×12, 30 cm⁻¹, 4.2 km/s, 6.3 ps, 5.3%; branch 5 at q = (1/7, 0, 1/5), ×12, 60 cm⁻¹, 5.5 km/s, 2.3 ps, 4.1%; branch 3 at q = (0, 0, 1/5), ×2, 33 cm⁻¹, 6.2 km/s, 10 ps, 3.3%; branch 2 at q = (2/7, 1/7, 2/5), ×24, 52 cm⁻¹, 4.1 km/s, 2.1 ps, 2.9%; branch 2 at q = (1/7, 0, 0), ×6, 33 cm⁻¹, 4.1 km/s, 4.2 ps, 2.7%; branch 2 at q = (0, 0, 1/5), ×2, 24 cm⁻¹, 4.5 km/s, 11 ps, 2.0%. The modes nearest Γ also stand for the longer waves that the mesh misses, so their shares, and those of the lowest frequencies, depend on the mesh. The four-phonon rates are sampled at random, so the lifetime and share of a mode that is scattered mostly that way can be far off.", "It would be 126% higher without four-phonon scattering, the same with one isotope of each element, and 1% lower by relaxation times, which treat every collision as resisting the flow. The rise without four-phonon scattering is more than those collisions' share suggests, partly since it rests on modes with little other scattering, which are sampled coarsely. Tunnelling between modes gives 31% of it, or 0.40 W/(m K), which is left out of the shares of the heat above. Our own correction for the longest sound waves, which phono3py's mesh samples poorly, gives 8% of the conductivity. In grains of 100 nm, whose walls scatter every phonon, it is 1.16 W/(m K), or 90% as much. That includes 0.40 W/(m K) of tunnelling, which was calculated again with the walls' scattering added to the modes' widths. Of the heat in those grains, tunnelling aside, half is carried below 53 cm⁻¹ and nine tenths below 127, and the lowest three branches carry 57%. With tunnelling, the conductivity within such a grain is 0.90 W/(m K) along a, 0.90 along b and 1.69 along c. Tunnelling isn't calculated again for the mean values without four-phonon scattering and with one isotope of each element, but is held at 0.40 W/(m K).", "By the fitted force constants, the lowest optical mode at Γ is 29 cm⁻¹, moving the atoms mostly perpendicular to c, with 73% of its kinetic energy on N and 27% on C; and the lowest mode of the waves that double the cell, at M, is 34 cm⁻¹, moving the atoms mostly perpendicular to c, with 43% of its kinetic energy on Er, 23% on N, 18% on C and 16% on Co. Under 40 cm⁻¹ the fit can be off by tens of cm⁻¹, and can hide a weak instability. A mode can be low because its atoms are heavy, so these shares needn't show which atom is held most loosely.", "At 300 K its phonons are strongly damped. Heat then also shifts their frequencies, which is left out, and can change the value by a third or more. The widths and the four-phonon share may be too high, and the conductivity too low, since the crystal has stiff bonds, with phonons up to 2263 cm⁻¹, and where such bonds swing, as in a molecular ion, this method can overstate four-phonon scattering. The 4f levels of Er, which scatter phonons and hold heat in a real crystal, are left out.", "A separate calculation of its harmonic spectrum, by frozen waves, found no imaginary mode at its own wavevectors."]}, "run_times": {"this_property": ["Drawing of randomly displaced supercells: 2 s on 4 vCPUs (AMD EPYC).", "Our DFT code, r²SCAN single point, 48 runs: from 6 s (84 atoms, 2 k-points) to 67 s (140 atoms, 4 k-points) on 16 vCPUs, summing to 14 min.", "Our DFT code, r²SCAN single point, 2 runs (84 atoms, 1 k-point): 26 to 28 s each on 4 vCPUs (Intel Xeon).", "Our DFT code, r²SCAN DFPT permittivity and Born charges with their ground state (28 atoms, 18 k-points): 41 s on 16 vCPUs (AMD EPYC).", "phono3py and FourPhonon, phonon Boltzmann transport with three-phonon scattering and randomly sampled four-phonon processes, after a fit of force constants to given forces (28 atoms, 245 three-phonon q-points): 7.0 min on 16 vCPUs (AMD EPYC).", "Together these used 5.8 vCPU-hours."]}}